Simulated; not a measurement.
{"formula": "InSbSe", "space_group": "Pm", "property": "point defect", "of": {"defect": "interstitial H"}, "method": {"name": "r²SCAN+rVV10 supercell at one k-point, searched from several starting structures in PBEsol, corrected for its size, and set against HSE06's band edges", "program": "VASP 6.6.1, with our DFT code for the band edges and the permittivity, and pydefect 0.10.1 for the correction", "known_error": "Hydrogen's levels were 0.07 eV from measured ones on average in eight semiconductors; formation energies were 0.5 eV off for Schottky and Frenkel pairs, nearly all in halides, and a like calculation of neutral oxygen vacancies was 0.8 eV off."}, "notes": ["Charges from +1 to −1 were calculated, in a supercell of 48 atoms whose images lie 11.8 Å apart. There, at one mean-value k-point, away from Γ, VASP relaxed 16 defect structures with PBEsol, and then, with r²SCAN+rVV10, the best at each charge that the defect held. A relaxation stops, often at its first step in the second functional, once it is predicted to gain under 4 meV more in the first or 8 meV in the second, and that gain is counted. One that runs out of steps may have up to 50 meV left. The size correction (after Kumagai and Oba) uses a static permittivity of 8.3 to 11.6 by axis.", "H₂ is taken as no richer than at 1000 K and 1 bar, and all else is at 0 K.", "Only its likeliest places were calculated, so a lower one may have been missed. Only the nearest neighbours are listed, so longer bonds may be left out.", "The remaining notes are on the crystal's structure and ground state.", "Without spin–orbit coupling, a narrow gap in r²SCAN+rVV10 of a compound of Sb, Te, Hg or Tl can be too wide as well as too narrow."], "values": {"host_band_gap_eV": 1.36, "stable_charges": [1, -1], "transition_levels": [{"charges": "+1/-1", "above_valence_band_eV": 0.74, "below_conduction_band_eV": 0.62}], "formation_energy_with_fermi_level_at_valence_band_top_eV": {"+1": 0.94, "0": 1.89, "-1": 2.41}, "formation_energy_with_fermi_level_in_mid_gap_eV": 1.62, "growth_for_these_energies": {"favours_the_defect": "most", "chemical_potentials_from_elements_at_0_K_eV": {"H": -0.71}, "in_equilibrium_with": ["H₂ gas at 1000 K and 1 bar"]}, "capture_of_a_carrier": {"charge_before": 0, "captures": "electron", "zero_phonon_line_eV": 0.84, "relaxation_energy_eV": 0.62, "mean_phonon_energy_meV": null, "huang_rhys_factor": null, "classical_barrier_to_nonradiative_capture_eV": null, "emission_peak_if_radiative_eV": null, "emission_width_at_300_K_eV": null}}, "structure": {"cell": {"a": 6.799, "b": 4.072, "c": 7.56, "beta": 106.9}, "sites": [["In", "1a", 0, 0, 0], ["In", "1b", 0.4662, 0.5, 0.0224], ["Sb", "1a", 0.2002, 0, 0.3854], ["Sb", "1b", 0.4986, 0.5, 0.401], ["Se", "1a", 0.5966, 0, 0.864], ["Se", "1b", 0.0806, 0.5, 0.8069]], "relaxed_in": "r²SCAN+rVV10", "starting_structure": "a calculated one from the Alexandria database"}, "ground_state": {"method": "r²SCAN+rVV10", "program": "our DFT code", "energy_above_hull_meV_per_atom": 29, "magnetic_order": "none"}, "notes_on_the_results": {"notes": ["Aligned by the mean electrostatic potential, HSE06's valence-band top lies 0.15 eV below r²SCAN+rVV10's, and its conduction-band bottom 0.16 eV above r²SCAN+rVV10's, whose gap is 1.05 eV with the supercell's settings. These values leave out spin–orbit coupling, which narrows the ground state's gap by 0.03 eV. Unless it is said below, a deep level stays put while those edges move, so its depth changes by that edge's shift.", "The level (+1/−1) takes more than one electron at once (negative U), and there the charge 0 lies 0.21 eV higher.", "At a charge of +1, it has 1 Sb at 1.72 Å. At a charge of −1, it has 2 In at 1.97 to 2.21 Å.", "At a charge of 0 the defect can capture an electron from the conduction-band bottom, which frees 0.84 eV. The atoms then rearrange, by 13.1 amu^½ Å in mass-weighted distance, and give 0.62 eV to phonons, so the emission peaks at 0.22 eV. Of that relaxation, 0.02 eV is the correction for the cell's size, mostly for the ions' polarisation beyond it. The motion and its forces are only those within the cell. An atom moves by 1.5 Å or more, so that distance is too long if a like site lies nearer. By the forces that set off that motion, the phonons' mean energy is 27 meV, and so the Huang–Rhys factor is 23. That makes the band 0.30 eV wide at half its height in the cold, and 0.44 eV at 300 K. The two states' parabolas cross 0.02 eV up, which is the classical barrier to capture without light. Any error in HSE06's gap passes into these energies. This capture is at the level (0/−1), 0.52 eV above the valence-band top and 0.84 eV below the conduction-band bottom. That isn't among the levels above, since the state at a charge of 0 misses being stable by 0.21 eV where it comes nearest. In that state, with one unpaired electron and 56% of the atoms' spin on one Sb, it has 1 Sb at 1.78 Å. One pair of parabolas doesn't describe so long a move, so the phonons' energy, the Huang–Rhys factor and the barrier can't be trusted. By these energies so much of what the capture frees goes to phonons that it would hardly give light, so its peak and width are only for information. In our tests in GaN, this method's emission peaks were 0.15 to 0.9 eV too low."]}, "run_times": {"this_property": ["Our DFT code, r²SCAN single point, 2 runs (6 atoms): 9 s (50 k-points) and 12 s (200 k-points) on 4 vCPUs (AMD EPYC).", "Our DFT code, r²SCAN single point with band energies, 3 runs (6 atoms): from 7 s (96 k-points, bands at 4 k-points) to 22 s (50 k-points, bands at 103 k-points) on 4 vCPUs (AMD EPYC), summing to 37 s.", "Our DFT code, HSE06 single point with band energies (6 atoms, 80 k-points, bands at 5 k-points): 2.5 min on 16 vCPUs (Intel Xeon).", "Our DFT code, r²SCAN DFPT Γ-point phonons, permittivity and Born charges with their ground state (6 atoms, 120 k-points, further k-points of its own for the field's response): 2.1 min on 16 vCPUs (AMD EPYC).", "pydefect, finite-size charge corrections, 18 runs: 2 s each on 4 vCPUs (Intel Xeon), summing to 36 s.", "Its runs, timed or not, include those on the perfect crystal, and any on an element, but not those behind its hull of competing phases."]}}